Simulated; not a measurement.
{"formula": "C15H12F2O2", "space_group": "P-1", "property": "electric field gradients and quadrupole couplings", "method": {"name": "r²SCAN+rVV10", "program": "dft", "known_error": "In our tests on 74 crystals, 83 quadrupole couplings of various elements lay typically 10% from the measured ones, and within 25% four times in five, though small ones can be far off."}, "notes": ["The gradients are for atoms at rest. Vzz is the tensor's principal value of largest size. A coupling is the size of eQVzz/h, for the isotope's tabulated quadrupole moment Q (Stone, IAEA, INDC(NDS)-0833, 2021). A site's number counts its element's sites in the structure's order.", "Our tests had no ²H. Where water or a CH₃, NH₃ or NH₄ group turns, a measured coupling is an average, and can be far smaller.", "The remaining notes are on the crystal's structure and ground state.", "In a crystal of molecules, the gap in r²SCAN+rVV10 was typically 35 to 45% narrower than by G₀W₀ in our tests."], "structure": {"cell": {"a": 6.957, "b": 7.848, "c": 11.329, "alpha": 89.79, "beta": 105.09, "gamma": 97.78}, "sites": [["C", "2i", 0.0973, 0.1284, 0.3072], ["C", "2i", 0.0868, 0.7473, 0.5297], ["C", "2i", 0.1095, 0.2199, 0.5142], ["C", "2i", 0.0988, 0.8345, 0.7333], ["C", "2i", 0.1547, 0.3358, 0.8578], ["C", "2i", 0.1965, 0.1578, 0.4296], ["C", "2i", 0.1934, 0.7729, 0.651], ["C", "2i", 0.2027, 0.8528, 0.8669], ["C", "2i", 0.2331, 0.3305, 0.9939], ["C", "2i", 0.2844, 0.6606, 0.0308], ["C", "2i", 0.2927, 0.4909, 0.0723], ["C", "2i", 0.3409, 0.8001, 0.1152], ["C", "2i", 0.3588, 0.4694, 0.1985], ["C", "2i", 0.405, 0.7726, 0.2394], ["C", "2i", 0.4147, 0.6064, 0.2821], ["H", "2i", 0.0243, 0.4044, 0.8324], ["H", "2i", 0.1153, 0.2045, 0.8201], ["H", "2i", 0.1152, 0.9165, 0.9161], ["H", "2i", 0.1726, 0.0823, 0.2437], ["H", "2i", 0.1893, 0.2412, 0.6097], ["H", "2i", 0.2685, 0.407, 0.819], ["H", "2i", 0.3457, 0.7431, 0.6805], ["H", "2i", 0.3535, 0.9259, 0.8844], ["H", "2i", 0.3305, 0.9297, 0.084], ["H", "2i", 0.362, 0.3386, 0.2283], ["H", "2i", 0.4466, 0.8817, 0.3039], ["H", "2i", 0.4625, 0.5849, 0.3791], ["O", "2i", 0.2196, 0.681, 0.9095], ["O", "2i", 0.2486, 0.1912, 0.0429], ["F", "2i", 0.176, 0.6873, 0.4496], ["F", "2i", 0.3885, 0.127, 0.4677]], "relaxed_in": "r²SCAN+rVV10", "starting_structure": "a measured one from the Crystallography Open Database"}, "values": {"sites": {"C1": {"Vzz_1e21_V_per_m2": 1.92, "asymmetry": 0.16}, "C2": {"Vzz_1e21_V_per_m2": -4.32, "asymmetry": 0.73}, "C3": {"Vzz_1e21_V_per_m2": 1.57, "asymmetry": 0.05}, "C4": {"Vzz_1e21_V_per_m2": 2.7, "asymmetry": 0.27}, "C5": {"Vzz_1e21_V_per_m2": 0.86, "asymmetry": 0.61}, "C6": {"Vzz_1e21_V_per_m2": -4.35, "asymmetry": 0.79}, "C7": {"Vzz_1e21_V_per_m2": 1.8, "asymmetry": 0.21}, "C8": {"Vzz_1e21_V_per_m2": 4.51, "asymmetry": 0.25}, "C9": {"Vzz_1e21_V_per_m2": 5.04, "asymmetry": 0.2}, "C10": {"Vzz_1e21_V_per_m2": -3.54, "asymmetry": 0.06}, "C11": {"Vzz_1e21_V_per_m2": 1.47, "asymmetry": 0.62}, "C12": {"Vzz_1e21_V_per_m2": 2.16, "asymmetry": 0.4}, "C13": {"Vzz_1e21_V_per_m2": 3.53, "asymmetry": 0.16}, "C14": {"Vzz_1e21_V_per_m2": 3.52, "asymmetry": 0.08}, "C15": {"Vzz_1e21_V_per_m2": 2.5, "asymmetry": 0.14}, "H1": {"Vzz_1e21_V_per_m2": 2.78, "asymmetry": 0.03, "isotope": "2H", "quadrupole_coupling_size_MHz": 0.192, "highest_NQR_line_MHz": 0.146}, "H2": {"Vzz_1e21_V_per_m2": 2.84, "asymmetry": 0.03, "isotope": "2H", "quadrupole_coupling_size_MHz": 0.196, "highest_NQR_line_MHz": 0.149}, "H3": {"Vzz_1e21_V_per_m2": 2.6, "asymmetry": 0.09, "isotope": "2H", "quadrupole_coupling_size_MHz": 0.179, "highest_NQR_line_MHz": 0.138}, "H4": {"Vzz_1e21_V_per_m2": 2.85, "asymmetry": 0.09, "isotope": "2H", "quadrupole_coupling_size_MHz": 0.197, "highest_NQR_line_MHz": 0.152}, "H5": {"Vzz_1e21_V_per_m2": 2.9, "asymmetry": 0.07, "isotope": "2H", "quadrupole_coupling_size_MHz": 0.201, "highest_NQR_line_MHz": 0.154}, "H6": {"Vzz_1e21_V_per_m2": 2.77, "asymmetry": 0.04, "isotope": "2H", "quadrupole_coupling_size_MHz": 0.191, "highest_NQR_line_MHz": 0.146}, "H7": {"Vzz_1e21_V_per_m2": 2.93, "asymmetry": 0.08, "isotope": "2H", "quadrupole_coupling_size_MHz": 0.203, "highest_NQR_line_MHz": 0.156}, "H8": {"Vzz_1e21_V_per_m2": 2.64, "asymmetry": 0.06, "isotope": "2H", "quadrupole_coupling_size_MHz": 0.183, "highest_NQR_line_MHz": 0.14}, "H9": {"Vzz_1e21_V_per_m2": 2.77, "asymmetry": 0.1, "isotope": "2H", "quadrupole_coupling_size_MHz": 0.192, "highest_NQR_line_MHz": 0.148}, "H10": {"Vzz_1e21_V_per_m2": 2.92, "asymmetry": 0.03, "isotope": "2H", "quadrupole_coupling_size_MHz": 0.202, "highest_NQR_line_MHz": 0.153}, "H11": {"Vzz_1e21_V_per_m2": 2.83, "asymmetry": 0.05, "isotope": "2H", "quadrupole_coupling_size_MHz": 0.196, "highest_NQR_line_MHz": 0.149}, "H12": {"Vzz_1e21_V_per_m2": 2.92, "asymmetry": 0.07, "isotope": "2H", "quadrupole_coupling_size_MHz": 0.202, "highest_NQR_line_MHz": 0.155}, "O1": {"Vzz_1e21_V_per_m2": 17.3, "asymmetry": 0.56, "Vzz_axis": "at 31° to its shortest bond (to C)", "isotope": "17O", "quadrupole_coupling_size_MHz": 10.7, "highest_NQR_line_MHz": 3.04}, "O2": {"Vzz_1e21_V_per_m2": -17.8, "asymmetry": 0.16, "Vzz_axis": "at 89° to its shortest bond (to C)", "isotope": "17O", "quadrupole_coupling_size_MHz": 11.0, "highest_NQR_line_MHz": 3.29}, "F1": {"Vzz_1e21_V_per_m2": 27.5, "asymmetry": 0.19}, "F2": {"Vzz_1e21_V_per_m2": 27.3, "asymmetry": 0.17}}}, "ground_state": {"method": "r²SCAN+rVV10", "program": "dft", "energy_above_hull_meV_per_atom": 246, "magnetic_order": "none"}, "notes_on_the_results": {"notes": ["By Löwdin's projections, O1's p orbital along the axis of Vzz holds 1.25 electrons, and the two across it 1.72 each on average; O2's p orbital along the axis of Vzz holds 1.86 electrons, and the two across it 1.45 each on average. These counts move charge from anions to cations, so they compare only between sites with like neighbours, and to about 0.03 electron. In our tests such counts followed large changes of a gradient, but not always those of about 10%.", "The remaining notes are on the crystal's structure and ground state.", "Its volume ends 8% smaller than in the measured structure from which it began. The calculation leaves out thermal and zero-point expansion."]}, "run_times": {"this_property": ["r²SCAN+rVV10 single point with electric field gradients (62 atoms, 72 k-points): 21 s on 16 vCPUs (AMD EPYC).", "r²SCAN+rVV10 single point (62 atoms, 72 k-points): 36 s on 16 vCPUs (AMD EPYC).", "Together these used 15 vCPU-minutes."]}}